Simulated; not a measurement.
{"formula": "Ag2HgSnTe2S2", "space_group": "C2", "property": "Pockels effect", "method": {"name": "r²SCAN perturbation theory for χ⁽²⁾, the Raman tensors and the Born charges, and r²SCAN+rVV10 finite displacements for the vibrations at Γ, in a clamped cell at 0 K and at low optical frequency", "program": "The DFT code, with our own scripts for combining those by Veithen, Gonze and Ghosez's formula", "known_error": "The error of these figures isn't known, since our tests against measurement counted no such run."}, "notes": ["If spin–orbit coupling, which this response leaves out, makes the real gap narrower than r²SCAN's is without it, the electrons' response is probably larger, and if it closes or inverts the gap these values don't hold.", "Where a cation has a lone pair, as Pb, Bi and Sn can, r²SCAN can greatly overstate the polar distortion, as it did in PbTiO₃ and Sn₂P₂S₆.", "The remaining notes are on the crystal's structure and ground state.", "The ground state's two gaps alone don't show whether spin–orbit coupling has inverted the bands.", "r²SCAN+rVV10 puts Cu's and Ag's filled d levels too high, so such a compound's gap is typically 0.6 to 1.1 eV too narrow, and can close."], "caution": "Some of these results are doubtful; see the notes after them.", "values": {"largest_r_pm_per_V": null, "largest_n3r_pm_per_V": null, "largest_n3r_over_the_permittivity_along_the_field_pm_per_V": null}, "structure": {"cell": {"a": 13.695, "b": 6.025, "c": 6.037, "beta": 115.1}, "sites": [["Ag", "4c", 0.247, 0, 0.3164], ["Hg", "2a", 0, 0.5451, 0], ["Sn", "2b", 0, 0.0584, 0.5], ["Te", "4c", 0.1405, 0.7852, 0.8666], ["S", "4c", 0.1143, 0.2687, 0.3588]], "relaxed_in": "r²SCAN+rVV10", "starting_structure": "a calculated one from the Open Quantum Materials Database"}, "ground_state": {"method": "r²SCAN+rVV10", "program": "dft", "energy_above_hull_meV_per_atom": 59, "magnetic_order": "none"}, "notes_on_the_results": {"notes": ["This run failed a check, so its figures are only in these notes, as calculated, and aren't given as values. In r²SCAN+rVV10 the gap is only 0.22 eV, under our limit of 0.3 eV, below which a response of third order may be far off. In r²SCAN+rVV10 the least direct gap is only 0.25 eV, under our limit of 0.7 eV, below which a response of third order depends strongly on the gap, and may not be converged. In r²SCAN+rVV10 the least direct gap is only 0.25 eV, under our limit of 0.3 eV, below which the response to a field may not be converged.", "The electrons' response keeps r²SCAN's own gap, which is about 0.3 eV on its k-mesh, though a mesh can miss the band edges. The cell is clamped, as above its acoustic resonances, so the part that a piezoelectric strain adds is left out.", "r in pm/V, with its electrons' and its ions' parts in brackets, and x along a, y along b and z normal to both: r₄₃ = +32.5 (+22.2, +10.3), r₃₂ = +32.0 (+23.8, +8.16), r₁₂ = +17.8 (+19.1, −1.32), r₆₁ = +17.2 (+17.9, −0.69), r₄₁ = +5.99 (+1.88, +4.11), r₂₂ = +4.48 (+4.98, −0.50), and the other independent entries are smaller.", "The largest coefficient for any polarisation of the light and direction of the field is 39.5 pm/V, for light polarised at θ = 38° from z and φ = 73° from x, and a field at θ = 39° from z and φ = 68° from x. The clamped permittivity along that field is 17.4.", "Of that coefficient, taken as positive, the electrons give +27.7 pm/V and the ions +11.7. The ions' largest parts come from the vibrations at 21 cm⁻¹ (+6.27 pm/V, with its kinetic energy 43% on Hg, 34% on Ag and 19% on Te) and 36 cm⁻¹ (+2.32 pm/V, with 70% on Ag, 12% on S and 11% on Hg).", "The electrons' refractive index n at low frequency is 3.197 for light polarised at θ = 43° from z and φ = 180° from x; 3.377 at θ = 47° from z and φ = 0° from x; 3.402 along b (x lies along a, and z is normal to a and b). A field E changes the refractive index n by −n³rE/2.", "The product n³r reaches 1488 pm/V, for about the same light and field as r.", "The ratio of n³r to the clamped permittivity along the field reaches 86.3 pm/V, for light polarised at θ = 44° from z and φ = 66° from x, and a field at θ = 40° from z and φ = 50° from x. There n is 3.366, the clamped permittivity is 17.1, and r is 38.6 pm/V, of which the electrons give +27.3 pm/V and the ions +11.3. The ions' largest parts come from the vibrations at 21 cm⁻¹ (+6.21 pm/V, with its kinetic energy 43% on Hg, 34% on Ag and 19% on Te) and 36 cm⁻¹ (+1.89 pm/V, with 70% on Ag, 12% on S and 11% on Hg)."]}, "run_times": {"this_property": ["r²SCAN DFPT Raman tensors and χ⁽²⁾ with their ground state (8 atoms, 4×4×4 k-mesh, 9×9×9 k-mesh for the density and further k-points of its own for the field's response): 45 min on 16 vCPUs (AMD EPYC).", "r²SCAN+rVV10 finite-difference Γ-point phonons with their ground state (8 atoms, 200 k-points): 3.4 min on 16 vCPUs (AMD EPYC).", "r²SCAN DFPT permittivity and Born charges with their ground state (8 atoms, 200 k-points, 600-point k-mesh for the density and further k-points of its own for the field's response): 2.8 min on 16 vCPUs (AMD EPYC).", "Together these used 14 vCPU-hours."]}}